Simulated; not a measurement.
{"formula": "Ag2Al2Se3S", "space_group": "C2", "property": "point defect", "of": {"defect": "N on Se's site", "site": ["Se", "4c", 0.2539, 0.7348, 0.7204]}, "method": {"name": "HSE06 supercell at one k-point, with the atoms held where r²SCAN left them after a search in PBEsol, and corrected for its size", "program": "VASP 6.6.1, with our DFT code for the band gap and the permittivities, and pydefect 0.10.1 for the correction", "known_error": "Only two deep acceptors' levels were checked, which were 0.06 and 0.13 eV deeper than measured; it binds localised holes less deeply than our study in r²SCAN, by up to 2 eV in the widest gaps."}, "notes": ["Charges from +1 to −1 were calculated, in a supercell of 48 atoms whose images lie 10.9 Å apart. There, at one mean-value k-point, away from Γ, VASP relaxed nine defect structures with PBEsol, and then, with r²SCAN, the best at each charge that the defect held. A relaxation stops, often at its first step in the second functional, once it is predicted to gain under 4 meV more in the first or 8 meV in the second, and that gain is counted. One that runs out of steps may have up to 50 meV left. The size correction (after Kumagai and Oba) uses a static permittivity of 8.0 to 8.5 by axis. Of two sites it is on the one that is lowest at a charge of −1, by 0.03 eV in PBEsol. Its other charges were started only there, and on another site its levels may differ.", "Only the nearest neighbours are listed, so longer bonds may be left out.", "The remaining notes are on the crystal's structure and ground state.", "r²SCAN puts Cu's and Ag's filled d levels too high, so such a compound's gap is typically 0.6 to 1.1 eV too narrow, and can close."], "caution": "Some of these results are doubtful; see the notes after them.", "structure": {"cell": {"a": 12.223, "b": 5.982, "c": 5.883, "beta": 118.28}, "sites": [["Ag", "4c", 0.1158, 0, 0.8415], ["Al", "4c", 0.1233, 0.489, 0.3775], ["Se", "2a", 0, 0.7069, 0], ["Se", "4c", 0.2539, 0.7348, 0.7204], ["S", "2b", 0, 0.296, 0.5]], "relaxed_in": "r²SCAN", "starting_structure": "a calculated one from the Open Quantum Materials Database"}, "values": {"host_band_gap_eV": 2.5, "stable_charges": [0, -1], "further_charges_may_be_stable": true, "transition_levels": [{"charges": "0/-1", "above_valence_band_eV": 0.33, "below_conduction_band_eV": 2.17}]}, "ground_state": {"method": "r²SCAN", "program": "our DFT code", "energy_above_hull_meV_per_atom": 3, "magnetic_order": "none"}, "notes_on_the_results": {"notes": ["VASP then ran HSE06 on three of the defect's structures and on the perfect cell, with the atoms held. Those are the states that were stable in r²SCAN or might become so, and the hybrid hasn't tested any other charge. The valence-band top is the perfect cell's highest level, moved by r²SCAN's step from its k-point to the true top, and the gap of 2.5 eV is HSE06's by our DFT code.", "As the Fermi level rises through the gap, the defect's charge goes from 0 to −1. (0/−1) lies 0.33 eV above the valence-band top and 2.17 eV below the conduction-band bottom. No positive state was found to be stable in the gap (but no starting structure put a second hole into the first one's distortion).", "Counting from the valence-band top, the study from r²SCAN's energies, in the same gap, has (0/−1) at 0.55 eV. That study's energy at a charge of 0 isn't plain r²SCAN's, whose self-interaction tends to spread a carrier. The trapped hole's energy is taken from its orbital, as calculated in the same structure without that carrier.", "At a charge of −1, it has 2 Al at 1.80 Å and 2 Ag at 2.27 Å, where Se had 2 Al at 2.39 Å and 2 Ag at 2.65 to 2.69 Å, and lies 0.4 Å off the site, and 2 Ag atoms have moved 0.6 to 0.7 Å towards the defect's site. At a charge of 0, with one unpaired electron and 53% of the atoms' spin on one N and one Ag, it has 2 Al at 1.86 Å and 2 Ag at 2.24 Å, where Se had 2 Al at 2.39 Å and 2 Ag at 2.65 to 2.69 Å, and lies 0.4 Å off the site, and 2 Ag atoms have moved 0.7 to 0.8 Å towards the defect's site.", "With self-interaction taken out, the study in r²SCAN traps a hole 0.55 eV from the valence-band top, at a charge of 0. Methods can differ by half an eV or more on such a carrier, even on one structure.", "At a charge of +1 at least one starting structure didn't settle, or rearranged the whole cell, and is left out.", "HSE06 often makes so wide a gap too narrow, by a few tenths of an eV or, in the widest, by over 2 eV, so levels may lie further from one edge or both than is given, and one just inside the true gap may be missed."]}, "run_times": {"this_property": ["Our DFT code, r²SCAN single point (8 atoms, 60 k-points): 11 s on 4 vCPUs (AMD EPYC).", "Our DFT code, HSE06 single point with band energies (8 atoms, 60 k-points, bands at 3 k-points): 76 s on 16 vCPUs (AMD EPYC).", "Our DFT code, r²SCAN single point with band energies (8 atoms, 5×5×5 k-mesh, bands at 4 k-points): 15 s on 4 vCPUs (AMD EPYC).", "Our DFT code, r²SCAN DFPT Γ-point phonons, permittivity and Born charges with their ground state (8 atoms, 75 k-points, further k-points of its own for the field's response): 47 s on 16 vCPUs (AMD EPYC).", "pydefect, finite-size charge corrections, 15 runs: 2 to 3 s each on 4 vCPUs (AMD EPYC), summing to 42 s.", "Its runs, timed or not, include those on the perfect crystal, and the semilocal search for the defect's structures."]}}